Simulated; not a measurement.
{"title": "On bare amorphous Al₂O₃, one Al atom takes 1 Me₂amd", "sort": "removal by an acid", "process": "A model of a step in thermal atomic layer etching. Materials and reagents are varied systematically, so this pair needn't be a known or workable etch.", "surface": "bare amorphous Al₂O₃. The reacting atom is one of the top Al atoms, chosen for its low coordination. It starts with 3 O as neighbours.", "notation": "Each energy is that of its equation's right side less the left, so it's negative where energy is released. What isn't in square brackets is a gas. Me₂amd is N,N'-dimethylacetamidinate.", "series": [{"series": "On oxides, a metal atom takes 1 Me₂amd", "what_changes": "the surface", "here": "bare amorphous Al₂O₃"}, {"series": "On bare amorphous Al₂O₃, one Al atom takes 1 of an anionic ligand", "what_changes": "the ligand", "here": "Me₂amd"}, {"series": "On bare amorphous Al₂O₃, one Al atom takes one Me₂amd after another", "what_changes": "their number", "here": 1}], "method": {"slab": "The slab was cut from a glass that the learned potential PET-MAD-S 1.6 quenched from the melt, and that r²SCAN+rVV10 relaxed to zero stress. Its lower part is held, and carries three split water molecules. That potential placed the water, and annealed the slab, and r²SCAN+rVV10 then chose among several forms. For this record DFT relaxed all but the 52 held atoms of the slab's 99 (Al₃₆H₆O₅₇), in a periodic cell of 10.36 by 10.70 Å at 90° (1.11 nm²) that is 30 Å high.", "dft": "Plane-wave PAW DFT in our DFT code, with a cutoff of 570 eV (around which the plane waves fade out), the Γ point alone, Gaussian smearing of 0.02 eV and a dipole correction. Each gas is one molecule in a box, at the same cutoff. Structures were converged on r²SCAN+rVV10's own forces, to 0.03 eV/Å unless a doubt says otherwise, by our optimiser, in which a learned potential only chooses the next point. Each energy is then a single point with a search for lower electronic states, magnetic ones included. The values in HSE06-D3(BJ), rev-vdW-DF2, RPBE and ωB97M-V are such single points on r²SCAN+rVV10's structures, and not those methods' own minima or saddles. RPBE has no dispersion term, so can put a state that dispersion binds, as it does a large adsorbed molecule, far too high.", "search": "Each changed surface was searched with the potential PET-MAD-S 1.6, learned from r²SCAN without spin, with D3(BJ) added, in 480 relaxations from random starts, short hot dynamics, ligands placed anew, hops of anions and hops of protons. Only forms in which every ligand is whole and bonded to the reacting atom, and no other metal atom has moved by over 1.6 Å, were counted. Those counts include a deeper search, from new starts and with more moves of anions, for the surface with 1 Me₂amd on its Al atom and 1 H on its O atoms. Molecules' shapes and spins were searched with the learned potential OrbMol-v2. DFT relaxed the lowest one or few of each, and its own lowest is given. A lower form may exist."}, "known_errors": ["This sort missed our check against whether acetylacetone etches oxide powders continuously, a little or not at all, which tests only an order. Over 9 cases, the energy of an atom's whole removal from one flat face in r²SCAN+rVV10 put 7 of 20 like pairs (35%) in the measured order, where the mark was 75% and chance gives 50%. So these energies alone don't tell which oxides an acid etches. No other acid was tested. Split afterwards, 4 of 6 pairs of one valence were right, but only 3 of the other 14. The likely reason is that these energies lack the entropy of the gas that is used up, and so favour a metal that takes more ligands.", "A search with twice the effort and another seed led DFT to a form of one of the changed surfaces over 0.1 eV lower in 11 of 46 repeated cases (by up to 1.33 eV). Those repeats were made without any deeper search. On halides, slabs with 1.5 to 2.1 times the atoms changed 12 cases' energies by 0.076 eV on average (2.1% of their mean size), and by at most 0.22. VASP, on the same structures and where it found the same total moments, changed 26 cases' energies by 0.035 eV on average (1.3% of their mean size), and by at most 0.18. A finer k-mesh changed 24 cases' energies by 0.007 eV on average (0.2% of their mean size), and by at most 0.08.", "With two or more ligands on the atom, one search alone can miss a far lower form. ", "Molecules and crystals passed our check of the changes between like cases, against measured or tabulated enthalpies, which include the vibrations that these energies lack. r²SCAN+rVV10's mean errors, with their shares of the enthalpies' mean size, were 0.17 eV (5%) for 19 sublimations of halides, 0.10 eV (9%) for 13 gaseous dimers and adducts, 0.31 eV (33%) for 9 gas reactions that each exchange two to four F for Cl (half of it from InF₃ alone) and 0.33 eV (35%) for 4 reactions that form gaseous acetylacetonates. In the first two groups its values mostly lie above the enthalpies. On r²SCAN+rVV10's structures the four shares were 4, 8, 50 and 52% in HSE06-D3(BJ); 11, 10, 39 and 46% in rev-vdW-DF2; 43, 42, 41 and 53% in RPBE; 4, 5, 35 and 24% in ωB97M-V.", "Energies are electronic ones, extrapolated to no smearing, with no zero-point, thermal or entropy terms and no spin–orbit coupling. They hold for this slab and coverage, and the slab's size wasn't varied for this case.", "These are differences between minima. No barrier was calculated, nor any decomposition of the ligands, and each gas is the one written molecule, though some would condense or form larger ones."], "doubts": ["This is one patch of 1.1 nm² of one glass, whose sites differ from each other and from other patches'."], "values": [{"quantity": "energy to take up the last ligand from its acid", "definition": "[the starting surface] + H(Me₂amd) → [the surface with 1 Me₂amd on its Al atom and 1 H on its O atoms]", "eV": {"r²SCAN+rVV10": -2.81, "HSE06-D3(BJ)": -2.73, "rev-vdW-DF2": -2.77, "RPBE": -2.11, "ωB97M-V": -2.83}, "agreement": "The 4 methods with dispersion agree on the sign, and span 0.10 eV, or 4% of r²SCAN+rVV10's value. RPBE, without dispersion, has the same sign as r²SCAN+rVV10."}], "states": {"about": "All of these are r²SCAN+rVV10's, unless a key names another method. An atom's number is its place in the cell, and a bonded neighbour is any atom within about 1.3 times the sum of the covalent radii. A slab's gap and edges are those of the whole thin slab at its k-points, surface states and underside included, so they aren't the material's own. The dipole is the whole cell's, and is positive where its positive end is on top. Numbers differ from state to state. Positions are those of the reacting atom, its ligands and their bonded neighbours, or of the atoms around a vacancy, with the vacuum along +z.", "each": [{"state": "the starting surface", "formula": "Al₃₆H₆O₅₇", "bonded_neighbours_Å": {"Al88": "O71 1.67, O82 1.67, O61 1.76"}, "bonds_that_tie_it_to_the_surface_Å": {"Al88": [1.67, 1.67, 1.76]}, "bader_charges_e": {"Al88": 2.54}, "gap_eV": {"r²SCAN+rVV10": 4.33, "HSE06-D3(BJ)": 5.39}, "band_edges_from_the_vacuum_eV": {"r²SCAN+rVV10": {"highest_filled": -7.2, "lowest_empty": -2.87}, "HSE06-D3(BJ)": {"highest_filled": -8.03, "lowest_empty": -2.64}}, "dipole_e_Å": -0.65, "positions_Å": "O61 0.70 5.59 14.79; O71 -1.60 6.80 16.09; O82 1.18 8.15 15.52; Al88 -0.02 6.99 15.59"}, {"state": "the surface with 1 Me₂amd on its Al atom and 1 H on its O atoms", "formula": "Al₃₆C₄H₁₆N₂O₅₇", "other_starts_relaxed_by_dft_lie_higher_by_eV": [0.0, 0.14, 0.14], "bonded_neighbours_Å": {"Al88": "O82 1.70, O61 1.75, O71 1.79, N105 1.92", "H100": "O71 0.96"}, "bonds_that_tie_it_to_the_surface_Å": {"Al88": [1.7, 1.75, 1.79]}, "ligands'_bonds_to_metal_atoms_Å": ["Me₂amd: N101–Al80 1.86, N105–Al88 1.92"], "rise_from_its_starting_place_Å": 0.47, "bader_charges_e": {"Al88": 2.57, "N101": -1.49, "N105": -1.44, "sum over the ligands": -0.82}, "gap_eV": {"r²SCAN+rVV10": 4.39, "HSE06-D3(BJ)": 5.35}, "band_edges_from_the_vacuum_eV": {"r²SCAN+rVV10": {"highest_filled": -5.24, "lowest_empty": -0.85}, "HSE06-D3(BJ)": {"highest_filled": -6.0, "lowest_empty": -0.65}}, "dipole_e_Å": 0.7, "positions_Å": "O61 0.82 5.65 15.02; O71 -1.61 6.93 16.07; Al80 2.50 5.41 15.54; O82 1.19 8.20 15.68; Al88 0.18 6.89 16.06; H100 -2.06 7.79 16.12; N101 2.51 5.15 17.38; C102 3.67 4.37 17.84; C103 1.57 5.53 18.25; C104 1.68 5.11 19.68; N105 0.55 6.29 17.85; C106 -0.39 6.75 18.87; H107 4.39 4.29 17.02; H108 4.18 4.85 18.67; H109 3.39 3.35 18.13; H110 0.69 4.96 20.12; H111 2.19 5.88 20.27; H112 2.24 4.18 19.78; H113 0.12 7.17 19.74; H114 -1.01 7.54 18.44; H115 -1.07 5.96 19.20"}, {"state": "H(Me₂amd)", "formula": "C₄H₁₀N₂", "other_starts_relaxed_by_dft_lie_higher_by_eV": [0.05], "bonded_neighbours_Å": {"H1": "N2 1.00"}, "bader_charges_e": {"H1": 0.39, "N6": -1.24}}]}, "run_times": ["r²SCAN+rVV10 relaxation in our DFT code, with the learned potential PET-MAD choosing the steps, 5 runs (99 to 115 atoms): 43 to 124 s each on 16 vCPUs (AMD EPYC, Intel Xeon).", "r²SCAN+rVV10 single point in our DFT code, with a search for lower electronic states, 5 runs (99 to 115 atoms): 42 to 84 s each on 16 vCPUs (AMD EPYC).", "search for low forms with the learned potential PET-MAD and D3(BJ), 4 runs (101 to 115 atoms): 1,511 to 3,120 s each on 16 vCPUs (AMD EPYC, Intel Xeon).", "search for low forms with the learned potential PET-MAD and D3(BJ), 2 runs (99 atoms): 2,168 to 2,262 s each on 32 vCPUs (AMD EPYC).", "rev-vdW-DF2 single point in our DFT code, with a search for lower electronic states, 2 runs (99 to 115 atoms): 41 to 210 s each on 16 vCPUs (AMD EPYC, Intel Xeon).", "RPBE single point in our DFT code, with a search for lower electronic states, 2 runs (99 to 115 atoms): 22 to 36 s each on 16 vCPUs (AMD EPYC).", "HSE06-D3(BJ) single point in our DFT code, with a search for lower electronic states (99 atoms): 18 s on one H200.", "ωB97M-V single point in our DFT code, with a search for lower electronic states (99 atoms): 24 s on one H200.", "HSE06-D3(BJ) single point in our DFT code, with a search for lower electronic states (115 atoms): 376 s on 16 vCPUs (Intel Xeon Platinum 8375C).", "ωB97M-V single point in our DFT code, with a search for lower electronic states (115 atoms): 456 s on 16 vCPUs (Intel Xeon).", "search for a molecule's low forms with the learned potential OrbMol-v2 (16 atoms): 80 s on 8 vCPUs (AMD EPYC).", "r²SCAN+rVV10 relaxation of a molecule in our DFT code, with the learned potential OrbMol-v2 choosing the steps, 2 runs (16 atoms): 28 to 30 s each on 16 vCPUs (AMD EPYC).", "r²SCAN+rVV10 single point of a molecule in our DFT code, with a search for lower electronic states, 2 runs (16 atoms): 45 to 47 s each on 8 vCPUs (AMD EPYC).", "rev-vdW-DF2 single point of a molecule in our DFT code, with a search for lower electronic states (16 atoms): 47 s on 8 vCPUs (AMD EPYC).", "RPBE single point of a molecule in our DFT code, with a search for lower electronic states (16 atoms): 29 s on 8 vCPUs (AMD EPYC).", "HSE06-D3(BJ) single point of a molecule in our DFT code, with a search for lower electronic states (16 atoms): 27 s on 16 vCPUs (AMD EPYC).", "ωB97M-V single point of a molecule in our DFT code, with a search for lower electronic states (16 atoms): 129 s on 16 vCPUs (AMD EPYC)."]}